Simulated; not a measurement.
{"formula": "Ca2BiScO6", "space_group": "P2_1/c", "property": "pair of antisites", "of": {"defect": "Bi and Sc on each other's sites", "charge": 0}, "method": {"name": "r²SCAN supercell, relaxed in a fixed cell", "program": "dft", "known_error": "It wasn't checked against measurement; in our tests larger cells changed it by up to 0.52 eV, and may change it by more where the two atoms aren't neighbours or leave their sites."}, "notes": ["Two nearby atoms of unlike elements, from among Bi, Ca and Sc, were exchanged in a supercell of 80 atoms that repeats every 11.1 Å, and all atoms were relaxed in the fixed cell.", "Only the neutral defect was calculated, though in a crystal with a gap a charged one may cost less.", "The values leave out spin–orbit coupling.", "The remaining notes are on the crystal's structure and ground state.", "The gap in r²SCAN is typically 20 to 30% too narrow, by our tests."], "structure": {"cell": {"a": 5.57, "b": 5.769, "c": 9.739, "beta": 124.76}, "sites": [["Ca", "4e", 0.2655, 0.0553, 0.7502], ["Bi", "2a", 0, 0, 0], ["Sc", "2d", 0.5, 0, 0.5], ["O", "4e", 0.1396, 0.0437, 0.2495], ["O", "4e", 0.2542, 0.7001, 0.0583], ["O", "4e", 0.3605, 0.2, 0.0573]], "relaxed_in": "r²SCAN", "starting_structure": "a calculated one from the Alexandria database"}, "values": {"energy_to_exchange_two_nearby_atoms_eV": 0.99}, "ground_state": {"method": "r²SCAN", "program": "dft", "energy_above_hull_meV_per_atom": 0, "magnetic_order": "none"}, "notes_on_the_results": {"notes": ["The cheapest pair is Bi–Sc (4.00 Å), whose exchange takes 0.99 eV.", "The mean distance to the atoms that were nearest to each site goes from 2.10 to 2.12 Å with Sc on Bi's site (6 O, which end at 2.06 to 2.22 Å) and from 2.10 to 2.10 Å with Bi on Sc's site (6 O).", "The crystal's gap in r²SCAN is 2.69 eV, and the swap leaves 2.0 empty states in it, about 2.3 eV above the valence band. Its filled levels lie up to about 0.2 eV above the valence band.", "A learned potential (PET-OMat) gave DFT its first guesses, and found no other low minimum by pushing the atoms around this pair, leaving aside any in which it goes back. Also relaxed: Ca–Sc (3.52 Å), 0.46 eV higher; Ca–Sc (3.37 Å), 0.48 eV higher; Ca–Sc (3.25 Å), 0.51 eV higher. Further pairs were relaxed only with that potential, which puts Bi–Ca (3.26 Å), Bi–Ca (3.38 Å) and Bi–Ca (3.51 Å) higher, though it can misrank them."]}, "run_times": {"this_property": ["The learned potential PET-OMat, relaxations of a supercell with an antisite pair (80 atoms, 7 defect positions): 55 s on 16 vCPUs (Intel Xeon).", "r²SCAN relaxation in a fixed cell, 5 runs (80 atoms, 6 k-points): from 23 s to 29 s (both of those: 5 steps) on 16 vCPUs (AMD EPYC), summing to 2.1 min.", "r²SCAN single point, 9 runs (80 atoms): from 24 s (6 k-points, spin-polarised) to 42 s (16 k-points) on 16 vCPUs, summing to 5.0 min.", "r²SCAN single point, 2 runs (20 atoms): 14 s (24 k-points) and 17 s (64 k-points) on 4 vCPUs.", "Together these used 2.2 vCPU-hours.", "Its runs, timed or not, include those on the perfect crystal."]}}